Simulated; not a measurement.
{"formula": "Co2VAl", "space_group": "Fm-3m", "property": "surface energy and work function", "of": {"face": "(1 0 0)", "terminations": ["2 Co, with VAl at 1.43 Å beneath it as cut", "VAl, with 2 Co at 1.43 Å beneath it as cut"]}, "method": {"name": "r²SCAN on a slab", "program": "dft", "known_error": "In our r²SCAN tests on four faces of Fe and Ni, work functions were 0.25 to 1.0 eV too low, and Fe's mean surface energy matched measurement; other magnets' are untested."}, "notes": ["Those differ slightly, which adds to the error of any difference between the runs, and can by itself fail a check.", "The slab was started in the crystal's magnetic order, and no other was tried at the face.", "The surface stress is rough: in our test on one face of a metal, it went from 0.8 to 1.9 N/m with the mesh and the thickness.", "The moments are sizes, for each element's outermost atoms, however deep those lie. Each is within a sphere whose radius is about 0.4 of its atom's shortest bond, so a change in that bond at the face changes the value by that alone.", "The cut breaks 24.5 Co–Al (2.48 Å), 24.5 Co–V (2.48 Å), 12.2 Co–Co (2.86 Å) and 12.2 V–Al (2.86 Å) bonds per nm², for the two new faces together.", "The slab's two sides differ, so its energy and stress are their means, and any pair of numbers is in the order of the terminations.", "The slab is bare and stoichiometric. A learned potential (PET-OMat) chose its cut and starting positions, from which r²SCAN relaxed it, with its middle held. A reconstruction may have been missed, and no other thickness was tried.", "The remaining notes are on the crystal's structure and ground state.", "r²SCAN can give a metal moments that are too large, or that the real one lacks, and can choose the wrong order."], "caution": "Some of these results are doubtful; see the notes after them.", "values": {"mean_surface_energy_J_per_m2": 3.01, "work_function_eV": [4.19, 4.13], "mean_tensile_surface_stress_averaged_over_directions_N_per_m": 2.8, "outer_atoms_move_out_from_slab_middle_A": [{"Co": -0.08}, {"Al": -0.01, "V": 0.02}], "moment_within_spheres_of_topmost_atoms_μB": [{"Co": 1.26}, {"Co": 1.16}], "their_moment_within_spheres_in_the_crystal_μB": [{"Co": 1.12}, {"Co": 1.12}]}, "structure": {"cell": {"a": 5.72}, "sites": [["Co", "8c", 0.25, 0.25, 0.25], ["V", "4a", 0, 0, 0], ["Al", "4b", 0.5, 0.5, 0.5]], "relaxed_in": "r²SCAN", "starting_structure": "a calculated one from the Materials Project", "slab": {"atoms": 16, "thickness_A": 11.4, "surface_cell": {"a": 4.04, "b": 4.04, "gamma": 90.0}}}, "ground_state": {"method": "r²SCAN", "program": "dft", "energy_above_hull_meV_per_atom": 0, "magnetic_order": "ferromagnetic"}, "notes_on_the_results": {"notes": ["The final run, on a finer mesh than the relaxation's, leaves forces of up to 0.12 eV/Å, so the moves are rough.", "Another cut of this face gives 3.3 J/m²."]}, "run_times": {"this_property": ["The learned potential PET-OMat, first guess at the structure, which DFT may not use (4 atoms): 13 s on 4 vCPUs (AMD EPYC).", "The learned potential PET-OMat, screening and relaxations of candidate slabs, 3 runs (at most 96 atoms): from 17 s (1 face) to 42 s (7 faces) on 16 vCPUs (Intel Xeon), summing to 79 s.", "r²SCAN relaxation in a fixed cell, 4 runs (spin-polarised, cell with vacuum): from 22 s (16 atoms, 81 k-points, 5 steps) to 3.0 min (32 atoms, 54 k-points, 7 steps) on 16 vCPUs (AMD EPYC), summing to 5.2 min.", "r²SCAN single point, 7 runs (spin-polarised): from 26 s (16 atoms, 196 k-points, cell with vacuum) to 3.7 min (32 atoms, 112 k-points, cell with vacuum) on 16 vCPUs (AMD EPYC), summing to 11 min.", "r²SCAN single point, 3 runs (4 atoms, spin-polarised): from 56 s (3,920 k-points) to 2.2 min (4,620 k-points) on 4 vCPUs (AMD EPYC), summing to 4.3 min.", "r²SCAN relaxation in a fixed cell, with its SCF unconverged, 2 runs (spin-polarised, cell with vacuum): 6.4 min (16 atoms, 81 k-points, 2 steps) and 17 min (32 atoms, 54 k-points) on 16 vCPUs (AMD EPYC).", "r²SCAN relaxation in a fixed cell (16 atoms, 81 k-points, spin-polarised, cell with vacuum, 6 steps): 6.5 min on 16 vCPUs (AMD EPYC).", "r²SCAN relaxation in a fixed cell (32 atoms, 54 k-points, spin-polarised, cell with vacuum, 10 steps): 85 min on 32 vCPUs (AMD EPYC).", "r²SCAN single point (16 atoms, 196 k-points, spin-polarised, cell with vacuum): 78 s on 16 vCPUs (AMD EPYC).", "Together these used 58 vCPU-hours.", "These runs were for 6 cuts of its faces together."]}}